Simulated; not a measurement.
{"formula": "Sr5Ca", "space_group": "Pmmn", "property": "Bader charges", "method": {"name": "r²SCAN, with Bader's analysis of the density", "program": "our DFT code", "known_error": "In our tests on over 100 crystals, our DFT code's and VASP's mean charges of an element differed by 0.01 e in the median, and by about 0.3 e at most, in perchlorates, where our DFT code's match a calculation with all the electrons."}, "notes": ["Sites are numbered by element in the order of the structure's list, and are given only where an element's atoms differ by 0.05 e or more.", "A Bader charge is not an oxidation state: in a salt it's usually smaller, and in an alloy it also counts how the atoms share the space.", "Our own script averages the atoms' charges, and gives any maximum of the density on a bond between two like atoms of a non-metal or metalloid to those atoms.", "Electrons between the atoms, as in an electride, count as an atom's unless the density has a maximum there."], "caution": "The crystal's structure or ground state is in some doubt; see the notes after the results.", "values": {"mean_charges_e": {"Sr": 0.26, "Ca": -1.31}, "charges_of_unlike_sites_e": {"Sr1": 0.23, "Sr2": 0.4, "Sr3": 0.13}, "mean_basin_volumes_Å3": {"Sr": 49.4, "Ca": 79.5}}, "structure": {"origin_choice": 2, "cell": {"a": 5.962, "b": 12.838, "c": 8.532}, "sites": [["Sr", "2a", 0.25, 0.25, 0.1263], ["Sr", "4e", 0.25, 0.5835, 0.6215], ["Sr", "4e", 0.25, 0.5862, 0.1285], ["Ca", "2a", 0.25, 0.25, 0.6242]], "relaxed_in": "r²SCAN", "starting_structure": "a calculated one from the Alexandria database"}, "ground_state": {"method": "r²SCAN", "program": "our DFT code", "energy_above_hull_meV_per_atom": 16, "magnetic_order": "ferromagnetic", "kind_of_order_is_decided_in_this_method": false}, "notes_on_the_results": {"notes": ["The remaining notes are on the crystal's structure and ground state.", "The magnetic order is undecided, since the lowest states are too close to rank with confidence. DFT often gives a metal weak moments that the real one lacks, so this one's may not be real."]}, "run_times": {"this_property": ["Our DFT code, r²SCAN single point with Bader charges (12 atoms, 140 k-points, spin-polarised): 2.5 min on 16 vCPUs (AMD EPYC)."]}}